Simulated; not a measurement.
{"formula": "Ba8Bi4O17", "space_group": "Cm", "property": "a calculation that gave no result", "of": {"calculation": "a switching path"}, "method": {"name": "a switching path, for the crystal as relaxed in r²SCAN", "program": "The DFT code for the ground state"}, "notes": ["The remaining notes are on the crystal's structure and ground state.", "The gap in r²SCAN is typically 20 to 30% too narrow, by our tests."], "caution": "The crystal's structure or ground state is in some doubt; see the notes after the results.", "structure": {"cell": {"a": 19.806, "b": 8.801, "c": 6.284, "beta": 107.24}, "sites": [["Ba", "2a", 0, 0, 0], ["Ba", "2a", 0.3643, 0, 0.3025], ["Ba", "4b", 0.0204, 0.2381, 0.5123], ["Ba", "4b", 0.1906, 0.2364, 0.1719], ["Ba", "4b", 0.3287, 0.2563, 0.7841], ["Bi", "2a", 0.1789, 0, 0.654], ["Bi", "2a", 0.514, 0, 0.0137], ["Bi", "2a", 0.6747, 0, 0.6546], ["Bi", "2a", 0.8414, 0, 0.3322], ["O", "2a", 0.1116, 0, 0.3262], ["O", "2a", 0.0905, 0, 0.7783], ["O", "2a", 0.2663, 0, 0.5264], ["O", "2a", 0.25, 0, 0.9778], ["O", "2a", 0.459, 0, 0.6762], ["O", "2a", 0.5703, 0, 0.3655], ["O", "2a", 0.6081, 0, 0.94], ["O", "2a", 0.7398, 0, 0.4316], ["O", "2a", 0.7791, 0, 0.984], ["O", "2a", 0.8899, 0, 0.6787], ["O", "2a", 0.9431, 0, 0.3054], ["O", "4b", 0.1758, 0.2428, 0.6555], ["O", "4b", 0.331, 0.2674, 0.3358], ["O", "4b", 0.4658, 0.1976, 0.0674]], "relaxed_in": "r²SCAN", "starting_structure": "a calculated one from the Materials Project"}, "ground_state": {"method": "r²SCAN", "program": "dft", "energy_above_hull_meV_per_atom": 10, "magnetic_order": "none"}, "notes_on_the_results": {"notes": ["The polarisation would be the change from a reference, a non-polar structure halfway to the reversed crystal, and each one that DFT was given couldn't be relaxed, or changed too far as it relaxed. The search found only far references, which take a large shear, or a shift of over 1.2 Å for some atom or 0.56 Å as a root mean square. A real crystal may well not switch by so long a route.", "The remaining notes are on the crystal's structure and ground state.", "The crystal's relaxation moved far from the starting structure."]}, "run_times": {"this_calculation": ["The learned potential PET-OMat, screening of polarisation-switching paths (29 atoms, 2 paths): 26 s on 4 vCPUs (Intel Xeon).", "r²SCAN relaxation, 3 runs (29 atoms): from 32 s (16 k-points, 2 steps) to 8.7 min (36 k-points, 24 steps) on 4 vCPUs, summing to 14 min.", "r²SCAN relaxation (29 atoms, 45 k-points, 2 steps): 3 s on one H100 GPU.", "r²SCAN single point, 2 runs (29 atoms): 65 s (84 k-points) and 2.0 min (72 k-points) on 4 vCPUs.", "Together these used 70 vCPU-minutes and 3 s of an H100."]}}